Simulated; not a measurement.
{"formula": "C6H14Cl2CuN6O4", "space_group": "P2_1/c", "property": "effective masses", "method": {"name": "r²SCAN+rVV10 without spin–orbit coupling or phonons, as the bare bands' conductivity masses, averaged over each edge's carriers at 300 K", "program": "The DFT code and BoltzTraP2 26.3.1"}, "notes": ["A carrier's mass is the harmonic mean over directions.", "The distance to the next band is the least at one k-point, among the states within 0.1 eV of the edge.", "A density-of-states mass is that of one band with both spins which would hold as many carriers.", "The moments are held in their order, which a real crystal may have lost at 300 K. Another order, even of nearly the same energy, can halve or double a heavy mass.", "Values are capped at 50 mₑ. A heavier mass is only rough, and the interpolation's noise can make it far too light.", "Coordinates of k are in the reciprocal axes of the conventional cell.", "The remaining notes are on the crystal's structure and ground state.", "r²SCAN binds monovalent Cu in oxides too weakly against divalent Cu and the metal, by about 0.1 eV for each Cu atom in our test against measurement. So it makes Cu₂O unstable against CuO and Cu, though the real one is stable. r²SCAN binds monovalent Cu in halides too weakly against divalent Cu and the metal, by 0.3 to 0.5 eV for each Cu atom in our tests against measurement. So it makes the real CuCl, CuBr and CuI unstable, and halides with less Cu too stable.", "Without a U, the gap in r²SCAN+rVV10 of a compound with moments on an open d shell can be several times too narrow.", "r²SCAN+rVV10 can choose the wrong magnetic order, or give one to a crystal that really has none."], "caution": "Some of these results are doubtful; see the notes after them.", "values": {"electron_mass_mₑ": 33, "electron_masses_by_direction_mₑ": {"along c": 16, "along b": "over 50", "normal to the bc plane": "over 50"}, "electron_density_of_states_mass_mₑ": 11, "effective_density_of_conduction_states_at_300_K_per_cm3": 9.6e+20, "conduction_bottom_at": "zone-boundary point k = (0.5, 0, 0)", "distance_to_the_next_conduction_band_of_its_spin_eV": 0.0, "distance_to_the_conduction_bottom_of_the_other_spin_eV": 2.92, "hole_mass_mₑ": 13, "hole_masses_by_direction_mₑ": {"normal to the ab plane": 8.1, "along b": 16, "along a": 21}, "hole_density_of_states_mass_mₑ": 6.8, "effective_density_of_valence_states_at_300_K_per_cm3": 4.4e+20, "valence_top_at": "near k = (0.21, 0, 0.45)", "distance_to_the_next_valence_band_of_its_spin_eV": 0.0, "distance_to_the_valence_top_of_the_other_spin_eV": 0.73}, "structure": {"cell": {"a": 6.88, "b": 12.824, "c": 7.125, "beta": 97.62}, "sites": [["Cu", "2a", 0, 0, 0], ["C", "4e", 0.2321, 0.0958, 0.2804], ["C", "4e", 0.3083, 0.188, 0.4008], ["C", "4e", 0.3779, 0.7419, 0.9276], ["O", "4e", 0.0861, 0.1193, 0.1559], ["O", "4e", 0.3066, 0.0083, 0.3016], ["N", "4e", 0.205, 0.7162, 0.8303], ["N", "4e", 0.4259, 0.6581, 0.4526], ["N", "4e", 0.4978, 0.167, 0.5055], ["H", "4e", 0.0957, 0.7299, 0.3162], ["H", "4e", 0.1698, 0.6396, 0.8162], ["H", "4e", 0.1981, 0.2074, 0.4935], ["H", "4e", 0.3152, 0.2544, 0.3063], ["H", "4e", 0.3363, 0.6013, 0.3909], ["H", "4e", 0.4506, 0.1343, 0.9647], ["H", "4e", 0.4622, 0.5914, 0.967], ["Cl", "4e", 0.1916, 0.0484, 0.7791]], "relaxed_in": "r²SCAN+rVV10", "starting_structure": "a measured one from the Crystallography Open Database"}, "ground_state": {"method": "r²SCAN+rVV10", "program": "dft", "energy_above_hull_meV_per_atom": 100, "magnetic_order": "ferromagnetic", "kind_of_order_is_decided_in_this_method": false}, "notes_on_the_results": {"notes": ["Electrons, whose edge lies at the zone-boundary point k = (0.5, 0, 0): 15.7 mₑ along c, 56 along b and 97 normal to the bc plane, with a harmonic mean of 32.6. Their density-of-states mass, that of one band with both spins which would hold as many carriers as all their valleys do, is 11.4 mₑ. At the edge's own wavevector, the next band of its spin lies 0.04 eV higher. Among the states within 0.1 eV of the edge, that vertical distance falls to zero. The other spin's edge lies about 2.92 eV higher.", "The gap of these bands, 1.55 eV, is well under HSE06's, 3.51, but HSE06 can overstate the gaps of such compounds, so either may be the nearer.", "The remaining notes are on the crystal's structure and ground state.", "The magnetic order is undecided, since the lowest states are too close to rank with confidence."], "on_the_method": {"known_error": "We have no test on magnets or on crystals of molecules or on bands as narrow as its electrons' and holes', whose masses depend strongly on the functional, and whose real carriers often hop as small polarons."}}, "run_times": {"this_property": ["r²SCAN+rVV10 single point with band energies, 6 runs (66 atoms, 72 k-points, spin-polarised): from 70 s (bands at 2 k-points) to 6.4 min (bands at 320 k-points) on 16 vCPUs (Intel Xeon), summing to 17 min.", "BoltzTraP2, band interpolation and Boltzmann transport (66 atoms, 4 bands, 143 irreducible k-points): 2 s on 4 vCPUs (AMD EPYC).", "Together these used 4.7 vCPU-hours."]}}